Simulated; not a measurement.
{"material": "Al0.67Sc0.33N with Ca on 2.08% of the cation sites and O on 2.08% of the anion sites, stress-free", "series": ["Wurtzites with 1 Ca on cation sites and 1 O on anion sites, in a cell of 48 formula units, stress-free: the host changes", "Al0.67Sc0.33N with 1 X on cation sites and 1 O on anion sites, in a cell of 48 formula units, stress-free: the element X changes", "Al0.67Sc0.33N with n Ca on cation sites and n O on anion sites, in a cell of 48 formula units, stress-free: the number n changes"], "method": "Plane-wave PAW DFT in our DFT code, with static nuclei, in a neutral periodic cell of 48 formula units, Al31Sc16CaN47O. Structures were searched with the learned potential PET-MAD, which also proposed the steps, and relaxed on r²SCAN+rVV10's forces at the k-point (¼, ¼, ¼). Values in r²SCAN, PBEsol and LDA are each relaxed again in that functional, on its own lattice, and HSE06's are single points on the r²SCAN+rVV10 structures. Energies, gaps and charges are taken on four k-points that include Γ, after a search for lower electronic states, which also tries spin in the main method, and in the others if the gap is narrow. A gap is between the last filled and the first empty level there, a defect's included. The smooth cutoff is centred at 570 eV, or 510 eV in HSE06. The cell's size and c/a are free, and it keeps its hexagonal or cubic shape. The cations are in one fixed quasi-random arrangement. Coordinations are Hoppe's effective ones, with their weighted bond lengths. PET-MAD tried each compensating vacancy or guest anion on each site in turn, separately in each stress-free phase. The layered structure is the wurtzite's own cell, relaxed with each column's mean buckling held at zero, so it needn't be a minimum. Rock salt and zinc blende have a quasi-random arrangement of their own. Two cells' levels are lined up by the mean electrostatic potential at their N atoms. There is no vibrational, surface or interface energy.", "known_errors": ["The checks against measurements give mean differences, for r²SCAN+rVV10 unless another method is named. Our marks were set beforehand. A value's is in brackets, and changes between compositions or stresses have to be within 50% of their size, with 80% going the right way.", "The lattice constant a, against AlScN and GaScN films: 0.8% off on 13 values (mark 1%); the changes are 31% off; 9 of 9 go the right way. This met our marks.", "The ratio c/a, against AlScN, AlBN, GaScN and ZnMgO films: 0.9% off on 20 values (mark 1.5%); the changes are 33% off; 12 of 12 go the right way. This met our marks.", "The HSE06 gap, against AlScN, AlBN, AlYN and ZnMgO films: 12% off on 13 values (mark 10%); the changes are 39% off; 7 of 8 go the right way. This missed our marks.", "The dopant's share past which rock salt is lower than wurtzite, against where it first appears in films: 33% off on 4 values (mark 25%). This missed our marks. It's 49% against 35 to 40% in AlScN, 37% against 58% in ZnMgO, and 19% against 30% in AlCrN.", "Other dopants weren't checked, nor the effects of vacancies or strain.", "VASP's r²SCAN+rVV10 differs by 1% on 7 energies (of 339 meV per formula unit on average).", "In undoped crystals, on 33 energies (of 350 meV per formula unit on average), the differences from the RPA are 3% for r²SCAN+rVV10, 5% for r²SCAN, 9% for PBEsol, 6% for LDA and 4% for HSE06.", "A doped cell's stress-free phases are searched twice, the second time harder. So a lower form may remain.", "Another quasi-random arrangement of the dopants changed 36 energies between phases by 5% on average, and 27 meV per formula unit at most."], "energy_over_the_wurtzite_phase_meV_per_formula_unit": {"layered hexagonal (held flat)": {"r²SCAN+rVV10": 78.1, "r²SCAN": 88.4, "PBEsol": 45.1, "LDA": 35.7, "HSE06": 77.7, "methods_agree_on_the_sign": "yes"}, "rock salt": {"r²SCAN+rVV10": 112.9, "r²SCAN": 157.7, "PBEsol": 41.0, "LDA": 18.2, "HSE06": 123.1, "methods_agree_on_the_sign": "yes"}, "zinc blende": {"r²SCAN+rVV10": 115.0, "r²SCAN": 113.1, "PBEsol": 110.7, "LDA": 115.8, "HSE06": 118.1, "methods_agree_on_the_sign": "yes"}}, "lowest_of_these": {"r²SCAN+rVV10": "wurtzite", "r²SCAN": "wurtzite", "PBEsol": "wurtzite", "LDA": "wurtzite", "HSE06": "wurtzite"}, "changes": {"from": "AlN with Sc on 33.3% of the cation sites, stress-free", "the layered hexagonal (held flat) phase's energy over the wurtzite phase's, in meV per formula unit": {"r²SCAN+rVV10": 2.5, "r²SCAN": 2.1, "PBEsol": 4.4, "LDA": 4.7, "HSE06": 3.6, "methods_agree_on_the_sign": "yes"}, "the rock salt phase's energy over the wurtzite phase's, in meV per formula unit": {"r²SCAN+rVV10": 11.0, "r²SCAN": 10.3, "PBEsol": 14.6, "LDA": 14.9, "HSE06": 14.1, "methods_agree_on_the_sign": "yes"}, "the zinc blende phase's energy over the wurtzite phase's, in meV per formula unit": {"r²SCAN+rVV10": 11.4, "r²SCAN": 11.0, "PBEsol": 11.8, "LDA": 12.6, "HSE06": 11.2, "methods_agree_on_the_sign": "yes"}, "the wurtzite phase's gap, in eV": {"r²SCAN+rVV10": 0.06, "r²SCAN": 0.05, "PBEsol": 0.06, "LDA": 0.05, "HSE06": 0.05, "methods_agree_on_the_sign": "yes"}, "the wurtzite phase's last filled and first empty levels, in eV": {"HSE06": [0.05, 0.1]}}, "phases": {"wurtzite": {"search": "PET-MAD relaxed 91 starts, of which 91 kept this phase, and r²SCAN+rVV10 refined 11.", "r²SCAN+rVV10": {"a_A": 3.278, "c_A": 4.987, "c_over_a": 1.522, "mean_u": 0.3973, "least_and_most_buckling_of_a_column_A": [0.33, 0.62], "volume_per_cation_site_A3": 23.2, "by_element": {"Al": {"coordination": 4.0, "bond_A": 1.908, "bader_charge_e": 2.49}, "Sc": {"coordination": 4.0, "bond_A": 2.074, "bader_charge_e": 1.88}, "Ca": {"coordination": 3.9, "bond_A": 2.236, "bader_charge_e": 1.44}, "N": {"coordination": 3.8, "bond_A": 1.949, "bader_charge_e": -2.28}, "O": {"coordination": 3.3, "bond_A": 1.981, "bader_charge_e": -1.55}}}, "r²SCAN": {"a_A": 3.28, "c_A": 5.008}, "PBEsol": {"a_A": 3.285, "c_A": 4.963}, "LDA": {"a_A": 3.263, "c_A": 4.903}, "gap_eV": {"r²SCAN+rVV10": 3.76, "r²SCAN": 3.8, "PBEsol": 3.25, "LDA": 3.19, "HSE06": 4.63}, "lowest_sites_found": [{"what": "O", "bonded_sites": ["Al", "Ca", "Sc", "Sc"], "nearest_dopant_A": 2.0}]}, "layered hexagonal (held flat)": {"r²SCAN+rVV10": {"a_A": 3.441, "c_A": 4.298, "c_over_a": 1.249, "mean_u": 0.5, "least_and_most_buckling_of_a_column_A": [0.0, 0.0], "volume_per_cation_site_A3": 22.03, "by_element": {"Al": {"coordination": 4.5, "bond_A": 1.976, "bader_charge_e": 2.51}, "Sc": {"coordination": 4.8, "bond_A": 2.11, "bader_charge_e": 1.88}, "Ca": {"coordination": 4.9, "bond_A": 2.242, "bader_charge_e": 1.41}, "N": {"coordination": 4.5, "bond_A": 2.017, "bader_charge_e": -2.29}, "O": {"coordination": 3.6, "bond_A": 2.014, "bader_charge_e": -1.61}}}, "r²SCAN": {"a_A": 3.446, "c_A": 4.304}, "PBEsol": {"a_A": 3.446, "c_A": 4.285}, "LDA": {"a_A": 3.419, "c_A": 4.244}, "gap_eV": {"r²SCAN+rVV10": 1.97, "r²SCAN": 1.99, "PBEsol": 1.56, "LDA": 1.5, "HSE06": 2.8}, "last_filled_and_first_empty_levels'_shifts_from_the_wurtzite_phase_eV": {"HSE06": [1.24, -0.59]}}, "rock salt": {"search": "PET-MAD relaxed 91 starts, of which 91 kept this phase, and r²SCAN+rVV10 refined 18.", "r²SCAN+rVV10": {"a_A": 4.232, "volume_per_cation_site_A3": 18.95, "by_element": {"Al": {"coordination": 5.8, "bond_A": 2.068, "bader_charge_e": 2.52}, "Sc": {"coordination": 5.9, "bond_A": 2.165, "bader_charge_e": 1.9}, "Ca": {"coordination": 5.9, "bond_A": 2.241, "bader_charge_e": 1.39}, "N": {"coordination": 5.7, "bond_A": 2.098, "bader_charge_e": -2.3}, "O": {"coordination": 5.0, "bond_A": 2.116, "bader_charge_e": -1.6}}}, "r²SCAN": {"a_A": 4.238}, "PBEsol": {"a_A": 4.229}, "LDA": {"a_A": 4.194}, "gap_eV": {"r²SCAN+rVV10": 1.78, "r²SCAN": 1.81, "PBEsol": 1.29, "LDA": 1.22, "HSE06": 2.57}, "last_filled_and_first_empty_levels'_shifts_from_the_wurtzite_phase_eV": {"HSE06": [1.05, -1.01]}, "lowest_sites_found": [{"what": "O", "bonded_sites": ["Al", "Al", "Al", "Ca", "Sc", "Sc"], "nearest_dopant_A": 2.1}]}, "zinc blende": {"search": "PET-MAD relaxed 91 starts, of which 91 kept this phase, and r²SCAN+rVV10 refined 12.", "r²SCAN+rVV10": {"a_A": 4.546, "volume_per_cation_site_A3": 23.49, "by_element": {"Al": {"coordination": 4.0, "bond_A": 1.912, "bader_charge_e": 2.48}, "Sc": {"coordination": 4.0, "bond_A": 2.072, "bader_charge_e": 1.87}, "Ca": {"coordination": 4.0, "bond_A": 2.227, "bader_charge_e": 1.43}, "N": {"coordination": 3.8, "bond_A": 1.953, "bader_charge_e": -2.27}, "O": {"coordination": 3.4, "bond_A": 1.985, "bader_charge_e": -1.54}}}, "r²SCAN": {"a_A": 4.553}, "PBEsol": {"a_A": 4.548}, "LDA": {"a_A": 4.51}, "gap_eV": {"r²SCAN+rVV10": 2.87, "r²SCAN": 2.89, "PBEsol": 2.44, "LDA": 2.44, "HSE06": 3.67}, "last_filled_and_first_empty_levels'_shifts_from_the_wurtzite_phase_eV": {"HSE06": [0.18, -0.78]}, "lowest_sites_found": [{"what": "O", "bonded_sites": ["Al", "Ca", "Sc", "Sc"], "nearest_dopant_A": 2.0}]}}, "r²SCAN+rVV10_structure_of_the_wurtzite_phase": {"cell_A": [[9.833, 0.0, 0.0], [0.0, 11.355, 0.0], [0.0, 0.0, 9.975]], "fractional_positions": {"Al": "0.9991 0.0125 0.0024; 0.1670 0.2428 0.0010; 0.9972 0.1600 0.2519; 0.9940 0.0061 0.5027; 0.1533 0.2530 0.5033; 0.9947 0.1697 0.7528; 0.1657 0.4098 0.7562; 0.1612 0.9267 0.2548; 0.9920 0.4929 0.5200; 0.9958 0.6658 0.7437; 0.1604 0.9249 0.7525; 0.3342 0.1699 0.2628; 0.5060 0.4103 0.2597; 0.5107 0.2492 0.5000; 0.3396 0.4944 0.0086; 0.5019 0.7469 0.9983; 0.5087 0.9208 0.2597; 0.5141 0.7505 0.5049; 0.5049 0.9118 0.7454; 0.8315 0.2452 0.0000; 0.6678 0.1620 0.2589; 0.6733 0.9983 0.5049; 0.8331 0.2480 0.5055; 0.6738 0.1641 0.7475; 0.8285 0.4107 0.7530; 0.6598 0.4966 0.9996; 0.8320 0.9289 0.2575; 0.6783 0.5021 0.5052; 0.8297 0.7512 0.5196; 0.6704 0.6665 0.7549; 0.8386 0.9259 0.7489", "Sc": "0.1605 0.4050 0.2394; 0.9962 0.4906 0.9778; 0.1652 0.7581 0.9874; 0.1617 0.7556 0.5072; 0.3341 0.9988 0.0063; 0.5017 0.2533 0.0004; 0.3362 0.9990 0.4833; 0.3306 0.1642 0.7341; 0.5054 0.4173 0.7384; 0.3383 0.6744 0.2388; 0.3305 0.4951 0.4854; 0.3377 0.6655 0.7485; 0.6678 0.0005 0.9949; 0.8276 0.4055 0.2475; 0.8309 0.7592 0.9769; 0.6661 0.6702 0.2424", "Ca": "0.9922 0.6702 0.2554", "N": "0.9956 0.0008 0.1950; 0.1659 0.2261 0.1924; 0.9938 0.1669 0.4436; 0.1437 0.4120 0.4488; 0.9989 0.0075 0.6921; 0.1479 0.2538 0.6924; 0.9988 0.1738 0.9442; 0.1850 0.4047 0.9512; 0.9919 0.4881 0.1805; 0.1740 0.7732 0.1956; 0.9853 0.6577 0.4901; 0.1478 0.9276 0.4425; 0.9980 0.4933 0.7178; 0.1566 0.7591 0.7189; 0.9962 0.6658 0.9383; 0.1540 0.9360 0.9403; 0.3393 0.0043 0.2276; 0.5027 0.2459 0.2139; 0.3310 0.1860 0.4572; 0.5213 0.4123 0.4533; 0.3343 0.9831 0.6949; 0.5163 0.2412 0.6901; 0.3272 0.1685 0.9426; 0.4985 0.4259 0.9450; 0.3455 0.4890 0.2066; 0.5066 0.7693 0.1865; 0.3475 0.6772 0.4557; 0.5216 0.9097 0.4479; 0.3184 0.4916 0.6921; 0.5186 0.7512 0.6935; 0.3434 0.6571 0.9634; 0.4999 0.9020 0.9341; 0.6671 0.0029 0.2066; 0.8312 0.2292 0.1907; 0.6718 0.1621 0.4497; 0.8337 0.4122 0.4598; 0.6703 0.9996 0.6974; 0.8331 0.2480 0.6952; 0.6751 0.1703 0.9357; 0.8109 0.4044 0.9437; 0.6537 0.4947 0.1898; 0.6754 0.6666 0.4519; 0.8358 0.9144 0.4500; 0.6843 0.5097 0.6940; 0.8305 0.7575 0.7138; 0.6572 0.6582 0.9478; 0.8482 0.9340 0.9353", "O": "0.8204 0.7810 0.1859"}}, "run_times": ["one phase's search with PET-MAD, and its r²SCAN+rVV10 relaxations in our DFT code, 6 runs (96 atoms): 329 to 950 s each on 8 vCPUs (AMD EPYC, Intel Xeon).", "one route's r²SCAN+rVV10 relaxations and elastic bands in our DFT code, with starts and steps from PET-MAD (96 atoms): 509 s on 8 vCPUs (AMD EPYC).", "r²SCAN+rVV10 single points in our DFT code, with a search for lower electronic states and Bader charges (96 atoms): 793 s on 8 vCPUs (Intel Xeon).", "the phases, bands and saddle relaxed again in r²SCAN, in our DFT code, with steps from PET-MAD (96 atoms): 448 s on 8 vCPUs (AMD EPYC).", "r²SCAN single points in our DFT code, with a search for lower electronic states (96 atoms): 310 s on 8 vCPUs (Intel Xeon).", "the phases, bands and saddle relaxed again in PBEsol, in our DFT code, with steps from PET-MAD (96 atoms): 391 s on 8 vCPUs (Intel Xeon).", "PBEsol single points in our DFT code, with a search for lower electronic states (96 atoms): 113 s on 8 vCPUs (Intel Xeon).", "the phases, bands and saddle relaxed again in LDA, in our DFT code, with steps from PET-MAD (96 atoms): 531 s on 8 vCPUs (Intel Xeon).", "LDA single points in our DFT code, with a search for lower electronic states (96 atoms): 216 s on 8 vCPUs (Intel Xeon).", "HSE06 single points in our DFT code, with a search for lower electronic states (96 atoms): 1,157 s on 16 vCPUs (AMD EPYC)."]}